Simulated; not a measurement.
{"formula": "Fe2Rh5Ir", "space_group": "I4/mmm", "property": "relaxed structure and formation energy", "method": {"name": "r²SCAN", "program": "dft", "known_error": "On magnetic metals in our tests, it missed measured formation enthalpies by 0.08 eV per atom and volumes by 2% on average. Its competing phases and elements may have used any of our builds. Put on one zero, their energies agreed within 0.13 meV per atom in nine of ten, but about one magnetic run in fifty ended in another state."}, "notes": ["A learned potential took the relaxation's first steps, and DFT finished it. No distortion of lower symmetry was looked for, except any that an order of spins or orbitals brings, so the crystal may be unstable against one.", "The values with spin–orbit coupling rest on a further run, with no atom moved and the spins started along c. All the others leave it out.", "The hull is built from a list of measured and predicted phases of these elements, in the same method. Most of those were relaxed by a learned potential and then loosely by DFT, which in a few left the potential's cell as it was.", "In our tests the cohesive energies of 22 transition metals missed by 0.4 eV per atom on average, and a compound carries its elements' errors in proportion.", "The states at the Fermi level are averaged over about 0.1 eV.", "A label such as Rh1 counts that element's sites, in the structure's order.", "The formation energy is relative to ferromagnetic bcc Fe, fcc Rh and fcc Ir.", "Our list of phases has no other structure of this formula, so none was compared.", "r²SCAN puts the magnetic metals Cr, Fe and Co too low in energy beside many of their compounds, so one that has been made can seem unstable, most of all where that element is among its competing phases. In our tests, the formation energies of CoSb, Co₂P, Zr₂Co, HfCo₂, FeGe, FeSi and Cr₃Si lay about 0.1 to 0.2 eV per atom above measured ones, but those of Pt's alloys with Cr or Fe (CrPt₃, FePt, FePt₃ and Fe₃Pt) lay about as far below.", "r²SCAN can give a metal moments that are too large, or that the real one lacks, and can choose the wrong order."], "caution": "Some of these results are doubtful; see the notes after them.", "structure": {"cell": {"a": 5.343, "c": 7.571}, "sites": [["Fe", "4c", 0, 0.5, 0], ["Rh", "2a", 0, 0, 0], ["Rh", "8f", 0.25, 0.25, 0.25], ["Ir", "2b", 0, 0, 0.5]], "relaxed_in": "r²SCAN", "before_relaxation": {"source": "a calculated one from the Alexandria database", "space_group": "I4/mmm", "cell": {"a": 5.39, "c": 7.615}, "sites": [["Fe", "4c", 0, 0.5, 0], ["Rh", "2a", 0, 0, 0], ["Rh", "8f", 0.25, 0.25, 0.25], ["Ir", "2b", 0, 0, 0.5]]}}, "values": {"formation_energy_eV_per_atom": -0.101, "energy_above_hull_meV_per_atom": 32, "cohesive_energy_eV_per_atom": 5.56, "band_gap_eV": 0.0, "states_at_fermi_level_per_eV_per_atom": 0.88, "unenhanced_sommerfeld_coefficient_mJ_per_K2_per_mol_of_atoms": 2.08, "density_g_per_cm3": 12.58, "volume_Å3_per_atom": 13.51, "magnetic_order": "antiferromagnetic", "kind_of_order_is_decided_in_this_method": true, "net_moment_μB_per_formula_unit": 0.0, "formation_energy_with_spin_orbit_eV_per_atom": -0.103, "band_gap_with_spin_orbit_eV": 0.0, "states_at_fermi_level_with_spin_orbit_per_eV_per_atom": 0.91, "dimensions_of_bonding": 3, "is_polar": false, "nearest_neighbours_Å": {"Fe–Ir": 2.67, "Fe–Rh": 2.67, "Rh–Rh": 2.67}, "neighbours": {"Fe": "10 Rh at 2.67 Å and 2 Ir at 2.67 Å [cuboctahedron]", "Rh1": "4 Fe at 2.67 Å and 8 Rh at 2.67 Å [cuboctahedron]", "Rh2": "6 Rh at 2.67 Å, 4 Fe at 2.67 Å and 2 Ir at 2.67 Å [cuboctahedron]", "Ir": "4 Fe at 2.67 Å and 8 Rh at 2.67 Å [cuboctahedron]"}, "shortest_distances_of_other_pairs_Å": {"Fe–Fe": 3.78}, "lowest_mixture_of_other_formulas": [{"formula": "FeRh6Ir", "space_group": "Fm-3m", "share_of_atoms": 0.556, "formation_energy_eV_per_atom": -0.083, "structure_is_by_analogy": true}, {"formula": "FeRh", "space_group": "Pm-3m", "share_of_atoms": 0.361, "formation_energy_eV_per_atom": -0.235, "structure_is_from": "the Materials Project"}, {"formula": "RhIr2", "space_group": "Immm", "share_of_atoms": 0.083, "formation_energy_eV_per_atom": -0.027, "structure_is_from": "Alexandria"}], "energy_above_that_mixture_meV_per_atom": 32}, "notes_on_the_results": {"notes": ["In its magnetic order, a distortion shifts atoms by up to 0.01 Å, which is averaged out in the structure that is given."]}, "run_times": {"relaxation_and_ground_state": ["The learned potential PET-OMat, first guess at the structure, which DFT may not use (8 atoms): 11 s on 4 vCPUs (AMD EPYC).", "r²SCAN single point, 9 runs: from 10 s (8 atoms, 432 k-points, light settings) to 40 s (8 atoms, 1,024 k-points, spin-polarised) on 4 vCPUs (AMD EPYC), summing to 3.4 min.", "r²SCAN single point, 7 runs (spin-polarised): from 15 s (16 atoms, 216 k-points, light settings) to 1.8 min (32 atoms, 256 k-points) on 16 vCPUs, summing to 4.8 min.", "r²SCAN relaxation, 5 runs (spin-polarised): from 13 s (8 atoms, 7×7×7 k-mesh, 5 steps) to 66 s (32 atoms, 96 k-points, 4 steps) on 16 vCPUs (AMD EPYC), summing to 3.0 min.", "r²SCAN single point with band energies (32 atoms, 256 k-points, bands at 126 k-points, spin-polarised): 4.9 min on 16 vCPUs (Intel Xeon).", "r²SCAN single point with density of states (32 atoms, 64 k-points, 512-point k-mesh for the density of states, spin-polarised): 1.8 min on 16 vCPUs (AMD EPYC).", "r²SCAN+SOC single point with density of states (32 atoms, 64 k-points, 512-point k-mesh for the density of states): 5.1 min on 16 vCPUs (AMD EPYC).", "Together these used 5.4 vCPU-hours."]}}